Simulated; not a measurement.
{"material": "amorphous SiO₂/largely crystalline HfO₂ with an oxide layer of 75% Gd and 25% Ra", "family": "dipole layers between amorphous silica and largely crystalline hafnia", "design": {"dopant": "Gd", "codopant": "Ra", "share": 25}, "added_cations_1e14_per_cm2": {"Gd": 5.44, "Ra": 1.81}, "method": "Learned potentials made this structure. NEP89 quenched the two films, and PET-MAD relaxed them, and then, with every mass set to 25 u, melted the middle of the stack at 5000 K, held it at 3200 K for 4.5 ps, cooled it to 1400 K in 9 ps and then to 100 K, and relaxed it. r²SCAN in VASP at 420 eV (PAW, Γ point, dipole correction) then relaxed it for up to 12 steps, towards 0.12 eV/Å. Atoms tagged 0 stayed where the potentials put them, and those tagged 2 moved as one body. A threshold shift is the vacuum step of a blank, which is the same stack with a layer of HfO₂, less this stack's. The learned potential is poor for open 4f shells, so it melted Y in place of Gd, and only the DFT relaxation tells the two apart. There Gd is trivalent, with its 4f electrons held in the core, so their levels are left out of the gap. Our DFT code has no PAW file of Eu, Gd or Yb with 4f in the core, so VASP calculated these cells. The undoped ones are our DFT code's.", "check_against_measurements": "This method missed its check: for six elements, differences between mean shifts were 0.32 V off, where 0.25 was allowed and predicting no change gives 0.44. That supports a large change's direction, and not its size. The other quantities are unchecked. Measured with Gd alone, in other stacks: about −0.35 V from a cap of unknown dose, though +0.11 V without the gate's silicon overlayer (Caraveo-Frescas et al., Applied Physics Letters, 2012). No measured shift was compared for Ra.", "limits": "There is no silicon channel, gate metal or fixed charge, and the layer was put at the interface by hand. The potentials have no explicit long-range electrostatics. PET-MAD's energies favour large dipoles more than r²SCAN's do, so it probably exaggerates differences between layers. The slab's free faces can set its gap. The melt's height is fixed by an assumed volume for each oxide, which the added thickness mostly repeats.", "note": "This is one small glass. Its step scatters from glass to glass by 0.6 to 1.2 V, depending on the layer, so only the mean of many is a prediction. A state's shares are of its weight inside VASP's PAW spheres, and another division would give other shares.", "zero_of_the_shifts": "The blank only adds HfO₂ to HfO₂, which should shift nothing, yet its vacuum step lies 0.26 ± 0.05 V from that of the stack with no layer, for an unknown cause. So the zero of these shifts is unsure by about that much, and those from the blank were mostly more negative than the measured ones.", "threshold_shift_of_all_cells_V": {"mean": -0.665, "standard_error": 0.073, "cells": 128, "mean_from_the_stack_with_no_layer": -0.4}, "r2SCAN": {"vacuum_step_hafnia_less_silica_eV": -1.033, "slab_gap_eV": 3.467, "highest_filled_state_shares": {"O": 0.94, "Si": 0.01, "Hf": 0.0, "Gd": 0.01, "Ra": 0.03}, "lowest_empty_state_shares": {"O": 0.15, "Si": 0.0, "Hf": 0.84, "Gd": 0.0, "Ra": 0.0}, "threshold_shift_V": -0.511, "largest_force_left_eV_per_angstrom": 0.206, "dopants": {"Gd": {"effective_coordination_number": 5.14, "oxygen_bond_angstrom": 2.289, "share_of_its_oxygens_on_Si": 0.48, "share_of_its_oxygens_on_Hf": 0.43}, "Ra": {"effective_coordination_number": 6.61, "oxygen_bond_angstrom": 2.856, "share_of_its_oxygens_on_Si": 0.4, "share_of_its_oxygens_on_Hf": 0.67}}, "Si_O_Si_bridges": 43, "oxygens_on_one_Si": 10, "O_O_bonds": 0}, "structure_from_the_learned_potentials": {"cell_angstrom": [10.5, 10.5, 30.0], "elements": "O Si Si Si O O O Si O O O O O O O Si O O Si Si O O Si O O Si O O Si O Si O Si O Si O O O Si O O O O O Si Si O O O Si O O O O Si O O Si O O O O O Si O Si O Si Si Si O O O O O Hf O Hf O O Hf Hf Hf Hf Hf O O O Hf O O O O Hf O Hf O O O O O O O O O O O O O Hf O Hf Hf O Hf Hf O O O O Hf Hf O O O Hf O O Hf O Hf Hf Hf O O O Hf O O O O Hf O O Gd Gd O Ra Gd Gd O O O O O Ra O O O O Gd O Gd", "tags": "1110101001101010110001001000111010000111111011110110101010000101001110101111211111112121212222212212122212221221222111112111222111222211221221211111111111111111111", "positions_angstrom": [[9.664, 7.898, 11.272], [6.627, 9.7, 10.645], [0.156, 7.196, 10.186], [6.634, 8.382, 7.723], [5.989, 3.467, 13.688], [3.826, 2.789, 9.038], [8.037, 10.353, 11.054], [9.465, 2.589, 8.491], [0.504, 2.255, 8.027], [10.145, 7.276, 14.034], [2.903, 7.013, 12.376], [0.215, 10.23, 7.985], [6.169, 8.59, 11.729], [9.564, 5.928, 6.304], [5.536, 0.395, 10.844], [0.152, 10.073, 6.349], [0.521, 3.147, 11.591], [7.551, 3.834, 11.525], [8.408, 1.641, 6.054], [4.251, 2.934, 7.499], [5.741, 6.997, 7.725], [3.363, 9.574, 11.363], [5.97, 5.375, 7.646], [7.142, 5.053, 6.582], [6.014, 6.041, 11.304], [5.689, 0.572, 6.316], [8.088, 7.968, 7.18], [10.138, 7.206, 8.614], [10.493, 1.78, 11.015], [1.737, 4.067, 16.051], [6.388, 4.581, 10.696], [8.391, 1.663, 7.689], [3.677, 3.107, 10.594], [6.766, 9.087, 9.166], [2.854, 0.858, 6.362], [1.548, 0.157, 5.69], [4.211, 0.313, 5.646], [1.12, 0.933, 10.205], [1.179, 4.588, 11.73], [8.533, 3.941, 14.073], [5.065, 3.724, 11.107], [8.791, 9.457, 13.373], [1.316, 4.739, 13.366], [4.683, 4.481, 7.199], [9.269, 7.924, 12.89], [2.332, 8.34, 11.66], [1.318, 8.96, 12.769], [9.284, 2.173, 10.029], [3.076, 2.492, 6.437], [7.521, 3.23, 13.119], [0.425, 5.686, 10.828], [6.43, 4.784, 9.082], [7.935, 6.996, 12.889], [9.149, 4.119, 8.095], [6.412, 7.165, 12.441], [2.651, 0.53, 7.972], [1.577, 7.986, 10.251], [9.586, 7.378, 7.081], [9.504, 0.503, 5.656], [8.792, 3.213, 5.656], [6.974, 1.133, 5.466], [3.34, 1.731, 11.348], [6.045, 9.573, 6.811], [4.213, 0.398, 11.77], [5.433, 1.809, 7.353], [8.686, 4.574, 6.601], [10.114, 0.855, 12.27], [8.582, 0.312, 12.51], [1.742, 3.533, 14.52], [1.196, 0.878, 8.606], [7.7, 1.541, 13.077], [10.424, 8.464, 6.184], [6.69, 2.88, 18.767], [1.04, 2.076, 14.56], [3.348, 2.814, 18.79], [8.55, 6.81, 19.196], [10.184, 1.442, 22.719], [5.052, 6.814, 19.201], [4.944, 5.318, 20.599], [10.484, 5.781, 19.295], [3.339, 5.266, 16.725], [10.072, 4.07, 20.376], [10.247, 9.482, 20.465], [6.63, 9.55, 20.376], [6.684, 5.221, 24.108], [8.42, 5.289, 20.646], [4.935, 9.173, 24.472], [4.979, 2.79, 20.83], [4.936, 7.805, 23.002], [3.276, 3.262, 14.002], [3.18, 3.971, 22.522], [6.684, 6.689, 22.713], [10.187, 3.97, 22.525], [10.184, 5.22, 24.11], [3.182, 1.442, 22.716], [8.343, 1.605, 19.013], [4.931, 3.924, 24.472], [1.437, 9.17, 24.474], [8.436, 8.101, 20.844], [10.183, 6.69, 22.717], [4.715, 0.155, 20.172], [1.436, 3.923, 24.484], [1.433, 1.113, 24.534], [8.434, 1.116, 24.533], [1.402, 0.094, 20.112], [8.43, 6.368, 24.531], [6.691, 3.969, 22.524], [4.935, 1.114, 24.526], [6.743, 5.686, 18.882], [4.934, 2.555, 23.001], [6.691, 9.218, 22.518], [3.309, 4.019, 20.359], [1.433, 7.805, 22.999], [1.433, 6.366, 24.531], [8.435, 7.807, 23.0], [1.429, 7.127, 18.743], [1.729, 6.884, 16.847], [10.237, 8.377, 18.835], [8.385, 2.776, 20.871], [1.477, 8.036, 20.849], [10.184, 10.467, 24.105], [3.063, 9.507, 20.455], [2.962, 5.641, 19.011], [4.676, 6.824, 17.228], [3.186, 6.69, 22.717], [6.686, 10.47, 24.104], [10.186, 9.219, 22.518], [9.179, 0.549, 17.559], [6.696, 4.211, 20.384], [8.556, 0.112, 20.411], [1.433, 2.558, 23.008], [8.436, 2.559, 23.006], [3.183, 10.466, 24.103], [8.439, 3.924, 24.483], [6.156, 9.298, 15.919], [1.435, 3.303, 20.834], [3.183, 5.219, 24.108], [6.688, 1.441, 22.714], [9.871, 2.946, 18.755], [4.936, 6.367, 24.534], [8.437, 9.173, 24.475], [5.013, 1.655, 18.778], [3.183, 9.218, 22.517], [6.708, 0.3, 18.676], [1.943, 0.287, 13.7], [1.685, 7.412, 14.582], [3.176, 8.49, 18.743], [1.198, 1.587, 17.48], [4.216, 9.064, 16.587], [4.854, 2.204, 15.071], [6.675, 8.224, 18.911], [2.693, 4.328, 11.104], [8.484, 7.204, 17.248], [4.935, 8.15, 20.849], [4.359, 0.889, 17.028], [7.19, 5.587, 15.647], [2.437, 9.448, 15.295], [3.345, 6.001, 14.917], [4.751, 3.902, 16.422], [5.554, 6.769, 13.711], [4.129, 5.236, 13.073], [4.199, 0.537, 13.389], [7.816, 9.303, 17.117]]}, "structure_after_r2SCAN": {"cell_angstrom": [10.5, 10.5, 30.0], "elements": "O Si Si Si O O O Si O O O O O O O Si O O Si Si O O Si O O Si O O Si O Si O Si O Si O O O Si O O O O O Si Si O O O Si O O O O Si O O Si O O O O O Si O Si O Si Si Si O O O O O Hf O Hf O O Hf Hf Hf Hf Hf O O O Hf O O O O Hf O Hf O O O O O O O O O O O O O Hf O Hf Hf O Hf Hf O O O O Hf Hf O O O Hf O O Hf O Hf Hf Hf O O O Hf O O O O Hf O O Gd Gd O Ra Gd Gd O O O O O Ra O O O O Gd O Gd", "tags": "1110101001101010110001001000111010000111111011110110101010000101001110101111211111112121212222212212122212221221222111112111222111222211221221211111111111111111111", "positions_angstrom": [[9.732, 8.025, 11.205], [6.696, 9.782, 10.607], [0.221, 7.288, 10.144], [6.634, 8.382, 7.723], [6.109, 3.687, 13.611], [3.826, 2.789, 9.038], [8.118, 10.422, 11.011], [9.465, 2.589, 8.491], [0.504, 2.255, 8.027], [10.333, 7.407, 13.853], [3.007, 7.182, 12.262], [0.215, 10.23, 7.985], [6.258, 8.684, 11.713], [9.564, 5.928, 6.304], [5.65, 0.521, 10.744], [0.152, 10.073, 6.349], [0.642, 3.215, 11.492], [7.652, 3.92, 11.463], [8.408, 1.641, 6.054], [4.251, 2.934, 7.499], [5.741, 6.997, 7.725], [3.572, 9.607, 11.049], [5.97, 5.375, 7.646], [7.142, 5.053, 6.582], [6.055, 6.082, 11.323], [5.689, 0.572, 6.316], [8.088, 7.968, 7.18], [10.138, 7.206, 8.614], [10.523, 1.857, 10.994], [1.84, 4.392, 15.929], [6.43, 4.623, 10.696], [8.391, 1.663, 7.689], [3.73, 3.149, 10.584], [6.766, 9.087, 9.166], [2.854, 0.858, 6.362], [1.548, 0.157, 5.69], [4.211, 0.313, 5.646], [1.108, 0.941, 10.203], [1.266, 4.68, 11.632], [8.69, 4.033, 13.99], [5.14, 3.714, 11.088], [8.815, 9.547, 13.337], [1.437, 4.888, 13.242], [4.683, 4.481, 7.199], [9.337, 8.028, 12.811], [2.463, 8.504, 11.513], [1.55, 9.282, 12.61], [9.293, 2.229, 10.037], [3.076, 2.492, 6.437], [7.629, 3.359, 13.064], [0.493, 5.778, 10.761], [6.43, 4.784, 9.082], [8.026, 7.071, 12.832], [9.149, 4.119, 8.095], [6.49, 7.253, 12.416], [2.651, 0.53, 7.972], [1.626, 8.093, 10.158], [9.586, 7.378, 7.081], [9.504, 0.503, 5.656], [8.792, 3.213, 5.656], [6.974, 1.133, 5.466], [3.347, 1.766, 11.314], [6.045, 9.573, 6.811], [4.301, 0.434, 11.631], [5.433, 1.809, 7.353], [8.686, 4.574, 6.601], [10.132, 0.993, 12.288], [8.603, 0.413, 12.481], [1.785, 3.747, 14.446], [1.196, 0.878, 8.606], [7.719, 1.652, 13.028], [10.424, 8.464, 6.184], [6.659, 3.746, 18.493], [0.922, 2.387, 14.521], [3.392, 3.926, 18.359], [8.59, 7.575, 18.892], [10.114, 2.295, 22.39], [4.965, 7.59, 18.932], [4.925, 6.117, 20.34], [10.443, 6.523, 18.969], [3.475, 5.506, 16.637], [10.034, 4.832, 20.043], [10.173, 10.258, 20.129], [6.485, 10.391, 20.025], [6.614, 6.074, 23.779], [8.422, 6.066, 20.338], [4.866, 10.026, 24.143], [4.881, 3.589, 20.502], [4.866, 8.658, 22.673], [3.262, 3.216, 13.923], [3.11, 4.823, 22.193], [6.614, 7.541, 22.384], [10.118, 4.823, 22.196], [10.114, 6.072, 23.782], [3.112, 2.294, 22.388], [8.273, 2.415, 18.747], [4.861, 4.776, 24.144], [1.367, 10.022, 24.145], [8.309, 8.895, 20.464], [10.113, 7.542, 22.389], [4.6, 0.992, 19.891], [1.366, 4.775, 24.156], [1.363, 1.965, 24.206], [8.364, 1.969, 24.204], [1.322, 0.851, 19.778], [8.36, 7.22, 24.202], [6.621, 4.821, 22.196], [4.865, 1.967, 24.198], [6.725, 6.574, 18.684], [4.865, 3.408, 22.672], [6.622, 10.071, 22.19], [3.25, 4.874, 20.104], [1.364, 8.657, 22.67], [1.363, 7.219, 24.203], [8.365, 8.659, 22.671], [1.415, 7.837, 18.434], [1.734, 7.349, 16.635], [10.204, 9.098, 18.538], [8.335, 3.575, 20.578], [1.396, 8.859, 20.564], [10.114, 11.319, 23.776], [2.998, 10.283, 20.141], [2.884, 6.491, 18.94], [4.59, 7.296, 16.998], [3.116, 7.543, 22.388], [6.616, 11.322, 23.775], [10.116, 10.071, 22.189], [9.1, 1.266, 17.362], [6.674, 5.053, 20.085], [8.483, 0.888, 20.1], [1.363, 3.41, 22.679], [8.366, 3.412, 22.677], [3.113, 11.318, 23.775], [8.369, 4.777, 24.154], [6.016, 10.679, 15.653], [1.39, 4.069, 20.516], [3.113, 6.071, 23.78], [6.618, 2.293, 22.385], [9.768, 3.748, 18.431], [4.866, 7.219, 24.206], [8.368, 10.025, 24.146], [4.928, 2.533, 18.503], [3.113, 10.07, 22.188], [6.598, 1.223, 18.423], [2.011, 0.733, 13.555], [1.856, 7.755, 14.436], [3.136, 9.188, 18.473], [1.167, 2.165, 17.284], [4.208, 9.696, 16.454], [5.059, 2.222, 14.928], [6.327, 9.173, 18.47], [2.78, 4.417, 11.012], [8.325, 7.987, 16.986], [4.849, 8.976, 20.567], [4.049, 1.48, 17.034], [7.407, 5.769, 15.615], [2.472, 9.91, 15.192], [3.351, 6.137, 14.8], [4.915, 4.213, 16.197], [5.645, 6.923, 13.712], [4.224, 5.335, 13.055], [4.315, 0.552, 13.235], [7.74, 10.128, 16.79]]}, "run_times": ["melt and quench of 2 cells with the learned potential PET-MAD, 64 runs (163 atoms): 2,218 to 5,334 s each on 4 vCPUs (AMD EPYC, Intel Xeon).", "r²SCAN relaxation in VASP, 128 runs (163 atoms): 1,166 to 4,806 s each on 16 vCPUs (AMD EPYC, Intel Xeon).", "HSE06 single point in VASP, 4 runs (163 atoms): 1,309 to 2,585 s each on 16 vCPUs (AMD EPYC, Intel Xeon)."]}